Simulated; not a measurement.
{"formula": "Au2SnTe", "space_group": "P2_1/m", "property": "Mössbauer parameters", "of": {"nucleus": "197Au"}, "method": {"name": "r²SCAN+rVV10", "program": "dft", "known_error": "Those of linear gold(I) were 11 to 38% too small, and those of square-planar gold(III) up to 1.9 mm/s off, most of all where the measured one is near zero."}, "notes": ["Spin–orbit coupling is left out, which can move the gradients at and beside Au, Sn and Te. In our tests it moved some heavy elements' by next to nothing, and Bi's in Bi₂Se₃ by over half."], "values": {"sites": {"Au": {"isomer_shift_mm_per_s": null, "quadrupole_splitting_mm_per_s": 2.26, "Vzz_1e21_V_per_m2": 19.9, "asymmetry": 0.66, "Vzz_axis": "at 86° to its shortest bond (to Au)"}}}, "structure": {"cell": {"a": 4.668, "b": 7.002, "c": 6.074, "beta": 106.69}, "sites": [["Au", "4f", 0.2347, 0.0525, 0.2286], ["Sn", "2e", 0.5183, 0.25, 0.9494], ["Te", "2e", 0.9698, 0.25, 0.563]], "relaxed_in": "r²SCAN+rVV10", "starting_structure": "a calculated one from the Alexandria database"}, "ground_state": {"method": "r²SCAN+rVV10", "program": "dft", "energy_above_hull_meV_per_atom": 105, "magnetic_order": "none"}, "notes_on_the_results": {"notes": ["The parameters are for atoms at rest. Velocities are for the γ ray of 77.3 keV. The splitting has the sign of eQVzz, for the ground level's tabulated quadrupole moment Q of +547 mb (Stone, IAEA, INDC(NDS)-0833, 2021).", "At Au the isomer shift comes out as +2.16 mm/s.", "By Löwdin's projections in the DFT code, Au's d orbitals hold 9.70 electrons, and dxy + dx²−y² − (dxz + dyz)/2 − dz² is −0.14, with z along the axis of Vzz. These counts move charge from anions to cations, so they compare only between sites with like neighbours, and to about 0.03 electron. A positive imbalance makes Vzz more positive, but uneven p orbitals, which aren't counted, often outweigh it.", "The isomer shift is against a source in Pt, from the density at the nucleus by a straight line that is fitted to the measured shifts of 12 sites. It misses those by nearly a fifth of their range, so the shift isn't given as a value."]}, "run_times": {"this_property": ["r²SCAN+rVV10 single point with electric field gradients (8 atoms, 2,016 k-points): 40 s on 16 vCPUs (Intel Xeon).", "r²SCAN+rVV10 single point with electric field gradients on a coarser k-mesh as a check (8 atoms, 960 k-points): 2.5 min on 4 vCPUs (Intel Xeon).", "r²SCAN+rVV10 single point (8 atoms, 480 k-points): 17 s on 16 vCPUs (AMD EPYC).", "Together these used 25 vCPU-minutes."]}}